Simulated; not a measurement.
{"formula": "FrTl3Cl4", "space_group": "Cmmm", "property": "refractive index and optical absorption", "method": {"name": "r²SCAN with spin–orbit coupling, by independent particles, with the shift that would give HSE06's gap without the coupling, and without excitons, local fields or phonons", "program": "dft", "known_error": "In our tests it missed 15 measured gaps of compounds of Tl, Pb or Bi by 0.4 eV on average, mostly too low, and eight refractive indices were 4% too high."}, "notes": ["Each transition is smeared by 0.1 eV, which limits how well an onset is placed.", "In our tests on five halides of Tl or Pb, HSE06's gap with the coupling was 0.4 to 1.0 eV narrower than the measured one.", "The remaining notes are on the crystal's structure and ground state.", "Nearly all the compounds of Fr from which the hull is built are copies of like elements' compounds, so a missing competing phase is likelier than usual.", "Without spin–orbit coupling, the gap in r²SCAN+rVV10 of a halide of Tl or Pb is typically about 10% too narrow.", "With spin–orbit coupling a gap in r²SCAN+rVV10 is usually too narrow, so it needn't be nearer the real one than the gap without."], "values": {"refractive_index_at_long_wavelengths": 1.96, "electronic_permittivity": 3.85, "refractive_index_at_589_nm": 2.04, "birefringence_at_long_wavelengths": 0.006, "birefringence_at_589_nm": 0.006, "abbe_number": 17, "onset_of_direct_absorption_at_1_per_μm_eV": 3.44, "onset_above_band_gap_eV": 0.08, "onset_of_direct_absorption_at_10_per_μm_eV": 4.12, "direct_absorption_at_589_nm_per_μm": 0, "efficiency_of_an_ideal_solar_cell_0.5_μm_thick_by_direct_absorption_percent": 1.4}, "structure": {"cell": {"a": 9.257, "b": 13.084, "c": 4.625}, "sites": [["Fr", "2a", 0, 0, 0], ["Tl", "2b", 0.5, 0, 0], ["Tl", "4f", 0.25, 0.25, 0.5], ["Cl", "4h", 0.2694, 0, 0.5], ["Cl", "4i", 0, 0.259, 0]], "relaxed_in": "r²SCAN+rVV10", "starting_structure": "a guess, made by putting other elements into another crystal's structure, with its cell estimated from like compounds, by learned potentials and a fit to DFT's volumes"}, "ground_state": {"method": "r²SCAN+rVV10", "program": "dft", "energy_above_hull_meV_per_atom": 60, "magnetic_order": "none"}, "notes_on_the_results": {"notes": ["Every transition is moved up by 0.48 eV, which without the coupling would make the least direct gap 3.74 eV, as in HSE06. The coupling narrows r²SCAN's least direct gap by 0.33 eV, to 2.93 eV, which the shift makes 3.41 eV. It narrows r²SCAN's band gap by 0.35 eV, and the same change turns the 3.72 eV in HSE06 into 3.37 eV.", "The polarisations' onsets lie close together: their spread, from where one reaches 1 per μm to where all do, is 0.07 eV.", "Up to 10 eV, the mean ε₂, smoothed by 0.1 eV, has peaks of 5.2 at 6.0 eV and 4.6 at 6.9 eV.", "Without the coupling, by the same functional and shift, absorption would reach 1 per μm at 3.80 eV, which is 0.08 eV above its band gap of 3.72 eV; the spread between polarisations would be 0.39 eV; the index at 589 nm would be 2.00; the Abbe number would be 19.8; a film's efficiency would be 0.3%."]}, "run_times": {"this_property": ["r²SCAN single point, 2 runs (8 atoms): 6 s (32 k-points) and 20 s (128 k-points) on 4 vCPUs.", "r²SCAN single point with band energies, 2 runs (8 atoms, 32 k-points): 13 s (bands at 53 k-points) and 24 s (bands at 79 k-points) on 4 vCPUs.", "HSE06 single point with band energies (8 atoms, 16 k-points, bands at 1 k-point): 11 s on 16 vCPUs (Intel Xeon).", "r²SCAN+SOC single point with band energies (8 atoms, 32 k-points, with a search for the band edges over many further k-points): 3.0 min on 16 vCPUs (Intel Xeon).", "r²SCAN+SOC single point with independent-particle optics (8 atoms, 96 k-points, 2,592-point k-mesh for the optics, 98 empty bands): 43 min on 16 vCPUs (Intel Xeon).", "r²SCAN single point with independent-particle optics (8 atoms, 96 k-points, 2,592-point k-mesh for the optics, 49 empty bands): 2.8 min on 16 vCPUs (Intel Xeon).", "r²SCAN single point with independent-particle optics (8 atoms, 54 k-points, 49 empty bands, k·p interpolation between the k-points): 60 s on 4 vCPUs (AMD EPYC).", "Together these used 13 vCPU-hours."]}}